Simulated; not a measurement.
{"formula": "Ce2SnAt2", "space_group": "R-3m", "property": "magnetic ground state among collinear orders", "method": {"name": "r²SCAN+rVV10", "program": "dft", "known_error": "On compounds of Ce, Yb and the actinides in our tests, it told rightly whether a magnet has a net moment or is an antiferromagnet in 29 of 41, and gave moments to 30 of 43 that have no magnetic order."}, "notes": ["The moments are spins alone, and a site's is that within a sphere whose radius is about 0.4 of its atom's shortest bond.", "The values with spin–orbit coupling rest on a further run, with no atom moved and the spins started along c. All the others leave it out. A small change in Ce's spin doesn't show that the coupling matters little.", "Nearly all the compounds of At from which the hull is built are copies of like elements' compounds, so a missing competing phase is likelier than usual.", "r²SCAN leaves the 4f electron of trivalent Ce at the Fermi level, which can make an insulator a metal. A partly filled 4f shell has several states in r²SCAN, and a calculation can end in one that is up to 0.1 eV per atom above the lowest. Spin–orbit coupling, left out unless a result names it, is strong in At. In our r²SCAN tests it raised four astatides' formation energies by 0.2 eV per At atom, lowered KAtF₄'s by as much, and narrowed the astatides' gaps by up to 0.9 eV.", "Beside the open 4f shell of trivalent Ce, Eu or Yb, the gap in r²SCAN+rVV10 usually opens at the 4f levels, and was 4 to 8 times too narrow in our tests on five oxides.", "With spin–orbit coupling a gap in r²SCAN+rVV10 is usually too narrow, so it needn't be nearer the real one than the gap without.", "The moment on Ce is the spin alone, without the orbital moment, which opposes the spin and is usually larger."], "caution": "Some of these results are doubtful; see the notes after them.", "structure": {"cell": {"a": 4.593, "c": 33.262}, "sites": [["Ce", "6c", 0, 0, 0.3867], ["Sn", "3a", 0, 0, 0], ["At", "6c", 0, 0, 0.2175]], "relaxed_in": "r²SCAN+rVV10", "starting_structure": "a guess, made by putting other elements into another crystal's structure, with its cell estimated from like compounds, by learned potentials and a fit to DFT's volumes"}, "values": {"magnetic_order": "antiferromagnetic", "kind_of_order_is_decided_in_this_method": false, "net_moment_μB_per_formula_unit": 0.0, "site_moments_μB": {"Ce": [1.05, -1.05]}, "with_spin_orbit": {"sizes_of_spin_moments_μB": {"Ce": 1.04}}, "without_it_on_the_same_k_points": {"sizes_of_spin_moments_μB": {"Ce": 1.05}}, "list_of_orders": null}, "ground_state": {"method": "r²SCAN+rVV10", "program": "dft", "energy_above_hull_meV_per_atom": 0}, "notes_on_the_results": {"notes": ["One compound that might be among its lowest competing phases, Ce₁₁Sn₁₀ (structure by analogy, space group I4/mmm, with 42 atoms in its primitive cell), went uncalculated, so the energy above the hull may be too low.", "The magnetic order is undecided, since the states that were compared may fill their orbitals differently. The values are for the one that ends lowest. Spins are opposed in 2/3 of the Ce–Ce pairs at 4.43 Å and in 2/3 at 4.59 Å. The spins form alternating (110) layers, 2.3 Å apart.", "This is the lowest state found from nine collinear starts. Another order may be as low or lower, so the one that is given isn't established.", "The order is in doubt.", "A run with spin–orbit coupling can settle in several states, so it was started both afresh and from the saved density of a run without the coupling. The start from the density gives the values with the coupling, since it ended 156 meV per Ce atom below the fresh start, which had no gap, or one under 0.05 eV. These starts can't rule out a still lower state. Each run that read the density was on the DFT code, and its time includes a repeat of the run that saved it."]}}